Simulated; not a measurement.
{"formula": "AlSbO4", "space_group": "I4_1md", "property": "band gap", "method": {"name": "HSE06, without phonons or spin–orbit coupling, but for the values that name the coupling", "program": "dft", "known_error": "In our tests on 31 oxides and halides of Zn, Cd, Ga, In, Ge, Sn or Sb, HSE06's gap was nearly always narrower than the measured one, by 0.55 eV on average."}, "notes": ["The change that spin–orbit coupling makes to the gap is from HSE06 made self-consistent with it."], "values": {"band_gap_eV": 3.46, "gap_type": "direct", "valence_top_at": "Γ", "conduction_bottom_at": "Γ", "least_direct_gap_eV": 3.46, "band_gap_with_spin_orbit_eV": 3.46, "least_direct_gap_with_spin_orbit_eV": 3.46}, "structure": {"cell": {"a": 6.418, "c": 5.952}, "sites": [["Al", "4a", 0, 0, 0], ["Sb", "4a", 0, 0, 0.4858], ["O", "8b", 0, 0.1903, 0.75], ["O", "8b", 0, 0.1986, 0.2375]], "relaxed_in": "r²SCAN", "starting_structure": "a calculated one from the Open Quantum Materials Database"}, "ground_state": {"method": "r²SCAN", "program": "dft", "energy_above_hull_meV_per_atom": 0, "band_gap_eV": 2.35, "band_gap_with_spin_orbit_eV": 2.36, "magnetic_order": "none"}, "run_times": {"this_property": ["HSE06 single point, 2 runs (12 atoms): 7 s (3×3×3 k-mesh) and 14 s (5×5×5 k-mesh) on 16 vCPUs (AMD EPYC).", "HSE06+SOC single point (12 atoms, 3×3×3 k-mesh): 22 s on 16 vCPUs (AMD EPYC).", "Together these used 11 vCPU-minutes."]}}